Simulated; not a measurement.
{"series": "on α-cristobalite SiO₂(101) with 4.9 single silanols per nm²: first GaL₃ binds at O–H and loses L as HL; and in this step N₂O puts one oxygen into the grafted atom's bond to L", "what_changes": "the ligand L", "about": "These values are gathered from the members' own records, and the series may have further members that aren't given here. A pair of members is compared in the methods that have both. The methods disagree on it if two put it in opposite orders, each by more than any stated margin, and it's otherwise too close to tell if one is within that margin. Signs are counted likewise. A percentage is null where the mean size is within the margin. Agreement between methods doesn't show that they're right.", "quantities": [{"quantity": "the barrier from the lowest earlier minimum on the surface to the saddle, in eV", "methods_and_checks": ["Plane-wave PAW DFT on slabs in VASP 6.6.1, with no zero-point terms. A learned potential proposed the structures, r²SCAN+rVV10 converged them, and any other method is a single point on those. This sort of step hasn't been checked against measurements. Where 17 of our saddles' energies from the gas were set against experiments, mostly for small molecules on silicon and metals, r²SCAN+rVV10 was off by 0.38 eV on average (70% of their mean size), and too low in 16. On the same structures the error was 0.30 eV (55%) in rev-vdW-DF2, 0.28 eV (51%) in RPBE. These checks, and any counts of repeated searches, are from calculations in our DFT code, another code. On our DFT code's structures for 81 cases, VASP's barriers and energies differed from that code's by a mean 0.016 eV in r²SCAN+rVV10 (1.4% of their mean size), by 0.009 eV or less in HSE06-D3(BJ) and RPBE (under 1%), and by 0.031 eV in rev-vdW-DF2 (3%). In the 38 quickest of 64 cases that were repeated whole, r²SCAN+rVV10's values differed by a median 0.013 eV (1%). But three of those searches ended with another path or site, and had values up to fourfold, or 1.5 eV, apart. RPBE has no dispersion term, so can put a state that dispersion binds, as it does a large adsorbed molecule, far too high. The methods' agreement is therefore also counted without it. A value “on a cluster” is a hybrid's on the slab, corrected to the named method on a cluster that is cut from it, and so isn't independent of that hybrid's."], "members": [{"member": "Et", "r²SCAN+rVV10": 1.85, "CCSD(T) on a cluster": 2.0, "HSE06-D3(BJ)": 2.16, "rev-vdW-DF2": 1.68, "RPBE": 1.72, "ωB97M-V on a cluster": 2.18}, {"member": "Me", "r²SCAN+rVV10": 2.02, "CCSD(T) on a cluster": 2.11, "HSE06-D3(BJ)": 2.31, "rev-vdW-DF2": 1.89, "RPBE": 2.08, "ωB97M-V on a cluster": 2.19}], "agreement": {"margin": 0.03, "all methods but CCSD(T) on a cluster and RPBE and ωB97M-V on a cluster": {"on_each_member's_sign": {"agree": 2, "disagree": 0}, "on_each_pair's_order": {"agree": 1, "disagree": 0}}, "all methods": {"on_each_member's_sign": {"agree": 2, "disagree": 0}, "on_each_pair's_order": {"agree": 0, "disagree": 0, "too_close_to_tell": 1}}, "HSE06-D3(BJ) against r²SCAN+rVV10": {"on_each_member's_sign": {"agree": 2, "disagree": 0}, "on_each_pair's_order": {"agree": 1, "disagree": 0}, "mean_difference": 0.3, "mean_absolute_difference_as_percent_of_the_mean_size": 15.5, "mean_absolute_difference_in_changes_between_members_as_percent_of_their_mean_size": 11.8}, "rev-vdW-DF2 against r²SCAN+rVV10": {"on_each_member's_sign": {"agree": 2, "disagree": 0}, "on_each_pair's_order": {"agree": 1, "disagree": 0}, "mean_difference": -0.15, "mean_absolute_difference_as_percent_of_the_mean_size": 7.8, "mean_absolute_difference_in_changes_between_members_as_percent_of_their_mean_size": 23.5}, "CCSD(T) on a cluster against r²SCAN+rVV10": {"on_each_member's_sign": {"agree": 2, "disagree": 0}, "on_each_pair's_order": {"agree": 1, "disagree": 0}, "mean_difference": 0.12, "mean_absolute_difference_as_percent_of_the_mean_size": 6.2, "mean_absolute_difference_in_changes_between_members_as_percent_of_their_mean_size": 35.3}, "RPBE against r²SCAN+rVV10": {"on_each_member's_sign": {"agree": 2, "disagree": 0}, "on_each_pair's_order": {"agree": 1, "disagree": 0}, "mean_difference": -0.035, "mean_absolute_difference_as_percent_of_the_mean_size": 4.9, "mean_absolute_difference_in_changes_between_members_as_percent_of_their_mean_size": 111.8}, "ωB97M-V on a cluster against r²SCAN+rVV10": {"on_each_member's_sign": {"agree": 2, "disagree": 0}, "on_each_pair's_order": {"agree": 0, "disagree": 0, "too_close_to_tell": 1}, "mean_difference": 0.25, "mean_absolute_difference_as_percent_of_the_mean_size": 12.9, "mean_absolute_difference_in_changes_between_members_as_percent_of_their_mean_size": 94.1}}}, {"quantity": "the largest rise on the whole way from the reactants to the products, any desorption included, in eV", "methods_and_checks": ["Plane-wave PAW DFT on slabs in VASP 6.6.1, with no zero-point terms. A learned potential proposed the structures, r²SCAN+rVV10 converged them, and any other method is a single point on those. This sort of step hasn't been checked against measurements. Where 17 of our saddles' energies from the gas were set against experiments, mostly for small molecules on silicon and metals, r²SCAN+rVV10 was off by 0.38 eV on average (70% of their mean size), and too low in 16. On the same structures the error was 0.30 eV (55%) in rev-vdW-DF2, 0.28 eV (51%) in RPBE. These checks, and any counts of repeated searches, are from calculations in our DFT code, another code. On our DFT code's structures for 81 cases, VASP's barriers and energies differed from that code's by a mean 0.016 eV in r²SCAN+rVV10 (1.4% of their mean size), by 0.009 eV or less in HSE06-D3(BJ) and RPBE (under 1%), and by 0.031 eV in rev-vdW-DF2 (3%). In the 38 quickest of 64 cases that were repeated whole, r²SCAN+rVV10's values differed by a median 0.013 eV (1%). But three of those searches ended with another path or site, and had values up to fourfold, or 1.5 eV, apart. RPBE has no dispersion term, so can put a state that dispersion binds, as it does a large adsorbed molecule, far too high. The methods' agreement is therefore also counted without it. A value “on a cluster” is a hybrid's on the slab, corrected to the named method on a cluster that is cut from it, and so isn't independent of that hybrid's."], "members": [{"member": "Et", "r²SCAN+rVV10": 1.85, "CCSD(T) on a cluster": 2.0, "HSE06-D3(BJ)": 2.16, "rev-vdW-DF2": 1.68, "RPBE": 1.85, "ωB97M-V on a cluster": 2.18}, {"member": "Me", "r²SCAN+rVV10": 2.02, "CCSD(T) on a cluster": 2.11, "HSE06-D3(BJ)": 2.31, "rev-vdW-DF2": 1.89, "RPBE": 2.17, "ωB97M-V on a cluster": 2.19}], "agreement": {"margin": 0.03, "all methods but CCSD(T) on a cluster and RPBE and ωB97M-V on a cluster": {"on_each_member's_sign": {"agree": 2, "disagree": 0}, "on_each_pair's_order": {"agree": 1, "disagree": 0}}, "all methods": {"on_each_member's_sign": {"agree": 2, "disagree": 0}, "on_each_pair's_order": {"agree": 0, "disagree": 0, "too_close_to_tell": 1}}, "HSE06-D3(BJ) against r²SCAN+rVV10": {"on_each_member's_sign": {"agree": 2, "disagree": 0}, "on_each_pair's_order": {"agree": 1, "disagree": 0}, "mean_difference": 0.3, "mean_absolute_difference_as_percent_of_the_mean_size": 15.5, "mean_absolute_difference_in_changes_between_members_as_percent_of_their_mean_size": 11.8}, "rev-vdW-DF2 against r²SCAN+rVV10": {"on_each_member's_sign": {"agree": 2, "disagree": 0}, "on_each_pair's_order": {"agree": 1, "disagree": 0}, "mean_difference": -0.15, "mean_absolute_difference_as_percent_of_the_mean_size": 7.8, "mean_absolute_difference_in_changes_between_members_as_percent_of_their_mean_size": 23.5}, "CCSD(T) on a cluster against r²SCAN+rVV10": {"on_each_member's_sign": {"agree": 2, "disagree": 0}, "on_each_pair's_order": {"agree": 1, "disagree": 0}, "mean_difference": 0.12, "mean_absolute_difference_as_percent_of_the_mean_size": 6.2, "mean_absolute_difference_in_changes_between_members_as_percent_of_their_mean_size": 35.3}, "RPBE against r²SCAN+rVV10": {"on_each_member's_sign": {"agree": 2, "disagree": 0}, "on_each_pair's_order": {"agree": 1, "disagree": 0}, "mean_difference": 0.075, "mean_absolute_difference_as_percent_of_the_mean_size": 3.9, "mean_absolute_difference_in_changes_between_members_as_percent_of_their_mean_size": 88.2}, "ωB97M-V on a cluster against r²SCAN+rVV10": {"on_each_member's_sign": {"agree": 2, "disagree": 0}, "on_each_pair's_order": {"agree": 0, "disagree": 0, "too_close_to_tell": 1}, "mean_difference": 0.25, "mean_absolute_difference_as_percent_of_the_mean_size": 12.9, "mean_absolute_difference_in_changes_between_members_as_percent_of_their_mean_size": 94.1}}}, {"quantity": "the saddle's energy from the gas, in eV", "methods_and_checks": ["Plane-wave PAW DFT on slabs in VASP 6.6.1, with no zero-point terms. A learned potential proposed the structures, r²SCAN+rVV10 converged them, and any other method is a single point on those. This sort of step hasn't been checked against measurements. Where 17 of our saddles' energies from the gas were set against experiments, mostly for small molecules on silicon and metals, r²SCAN+rVV10 was off by 0.38 eV on average (70% of their mean size), and too low in 16. On the same structures the error was 0.30 eV (55%) in rev-vdW-DF2, 0.28 eV (51%) in RPBE. These checks, and any counts of repeated searches, are from calculations in our DFT code, another code. On our DFT code's structures for 81 cases, VASP's barriers and energies differed from that code's by a mean 0.016 eV in r²SCAN+rVV10 (1.4% of their mean size), by 0.009 eV or less in HSE06-D3(BJ) and RPBE (under 1%), and by 0.031 eV in rev-vdW-DF2 (3%). In the 38 quickest of 64 cases that were repeated whole, r²SCAN+rVV10's values differed by a median 0.013 eV (1%). But three of those searches ended with another path or site, and had values up to fourfold, or 1.5 eV, apart. RPBE has no dispersion term, so can put a state that dispersion binds, as it does a large adsorbed molecule, far too high. The methods' agreement is therefore also counted without it. A value “on a cluster” is a hybrid's on the slab, corrected to the named method on a cluster that is cut from it, and so isn't independent of that hybrid's."], "members": [{"member": "Et", "r²SCAN+rVV10": 1.59, "CCSD(T) on a cluster": 1.74, "HSE06-D3(BJ)": 1.92, "rev-vdW-DF2": 1.47, "RPBE": 1.85, "ωB97M-V on a cluster": 1.94}, {"member": "Me", "r²SCAN+rVV10": 1.74, "CCSD(T) on a cluster": 1.85, "HSE06-D3(BJ)": 2.06, "rev-vdW-DF2": 1.65, "RPBE": 2.17, "ωB97M-V on a cluster": 1.93}], "agreement": {"margin": 0.03, "all methods but CCSD(T) on a cluster and RPBE and ωB97M-V on a cluster": {"on_each_member's_sign": {"agree": 2, "disagree": 0}, "on_each_pair's_order": {"agree": 1, "disagree": 0}}, "all methods": {"on_each_member's_sign": {"agree": 2, "disagree": 0}, "on_each_pair's_order": {"agree": 0, "disagree": 0, "too_close_to_tell": 1}}, "HSE06-D3(BJ) against r²SCAN+rVV10": {"on_each_member's_sign": {"agree": 2, "disagree": 0}, "on_each_pair's_order": {"agree": 1, "disagree": 0}, "mean_difference": 0.325, "mean_absolute_difference_as_percent_of_the_mean_size": 19.5, "mean_absolute_difference_in_changes_between_members_as_percent_of_their_mean_size": 6.7}, "rev-vdW-DF2 against r²SCAN+rVV10": {"on_each_member's_sign": {"agree": 2, "disagree": 0}, "on_each_pair's_order": {"agree": 1, "disagree": 0}, "mean_difference": -0.105, "mean_absolute_difference_as_percent_of_the_mean_size": 6.3, "mean_absolute_difference_in_changes_between_members_as_percent_of_their_mean_size": 20.0}, "CCSD(T) on a cluster against r²SCAN+rVV10": {"on_each_member's_sign": {"agree": 2, "disagree": 0}, "on_each_pair's_order": {"agree": 1, "disagree": 0}, "mean_difference": 0.13, "mean_absolute_difference_as_percent_of_the_mean_size": 7.8, "mean_absolute_difference_in_changes_between_members_as_percent_of_their_mean_size": 26.7}, "RPBE against r²SCAN+rVV10": {"on_each_member's_sign": {"agree": 2, "disagree": 0}, "on_each_pair's_order": {"agree": 1, "disagree": 0}, "mean_difference": 0.345, "mean_absolute_difference_as_percent_of_the_mean_size": 20.7, "mean_absolute_difference_in_changes_between_members_as_percent_of_their_mean_size": 113.3}, "ωB97M-V on a cluster against r²SCAN+rVV10": {"on_each_member's_sign": {"agree": 2, "disagree": 0}, "on_each_pair's_order": {"agree": 0, "disagree": 0, "too_close_to_tell": 1}, "mean_difference": 0.27, "mean_absolute_difference_as_percent_of_the_mean_size": 16.2, "mean_absolute_difference_in_changes_between_members_as_percent_of_their_mean_size": 106.7}}}, {"quantity": "the adsorption energy, in eV", "methods_and_checks": ["Plane-wave PAW DFT on slabs in VASP 6.6.1, with no zero-point terms. A learned potential proposed the structures, r²SCAN+rVV10 converged them, and any other method is a single point on those. This sort of step hasn't been checked against measurements. Where 17 of our saddles' energies from the gas were set against experiments, mostly for small molecules on silicon and metals, r²SCAN+rVV10 was off by 0.38 eV on average (70% of their mean size), and too low in 16. On the same structures the error was 0.30 eV (55%) in rev-vdW-DF2, 0.28 eV (51%) in RPBE. These checks, and any counts of repeated searches, are from calculations in our DFT code, another code. On our DFT code's structures for 81 cases, VASP's barriers and energies differed from that code's by a mean 0.016 eV in r²SCAN+rVV10 (1.4% of their mean size), by 0.009 eV or less in HSE06-D3(BJ) and RPBE (under 1%), and by 0.031 eV in rev-vdW-DF2 (3%). In the 38 quickest of 64 cases that were repeated whole, r²SCAN+rVV10's values differed by a median 0.013 eV (1%). But three of those searches ended with another path or site, and had values up to fourfold, or 1.5 eV, apart. RPBE has no dispersion term, so can put a state that dispersion binds, as it does a large adsorbed molecule, far too high. The methods' agreement is therefore also counted without it. A value “on a cluster” is a hybrid's on the slab, corrected to the named method on a cluster that is cut from it, and so isn't independent of that hybrid's."], "members": [{"member": "Et", "r²SCAN+rVV10": -0.26, "CCSD(T) on a cluster": -0.26, "HSE06-D3(BJ)": -0.25, "rev-vdW-DF2": -0.2, "RPBE": 0.13, "ωB97M-V on a cluster": -0.25}, {"member": "Me", "r²SCAN+rVV10": -0.29, "CCSD(T) on a cluster": -0.26, "HSE06-D3(BJ)": -0.26, "rev-vdW-DF2": -0.23, "RPBE": 0.1, "ωB97M-V on a cluster": -0.26}], "agreement": {"margin": 0.03, "all methods but CCSD(T) on a cluster and RPBE and ωB97M-V on a cluster": {"on_each_member's_sign": {"agree": 2, "disagree": 0}, "on_each_pair's_order": {"agree": 0, "disagree": 0, "too_close_to_tell": 1}}, "all methods": {"on_each_member's_sign": {"agree": 0, "disagree": 2}, "on_each_pair's_order": {"agree": 0, "disagree": 0, "too_close_to_tell": 1}}, "HSE06-D3(BJ) against r²SCAN+rVV10": {"on_each_member's_sign": {"agree": 2, "disagree": 0}, "on_each_pair's_order": {"agree": 0, "disagree": 0, "too_close_to_tell": 1}, "mean_difference": 0.02, "mean_absolute_difference_as_percent_of_the_mean_size": 7.3, "mean_absolute_difference_in_changes_between_members_as_percent_of_their_mean_size": null}, "rev-vdW-DF2 against r²SCAN+rVV10": {"on_each_member's_sign": {"agree": 2, "disagree": 0}, "on_each_pair's_order": {"agree": 0, "disagree": 0, "too_close_to_tell": 1}, "mean_difference": 0.06, "mean_absolute_difference_as_percent_of_the_mean_size": 21.8, "mean_absolute_difference_in_changes_between_members_as_percent_of_their_mean_size": null}, "CCSD(T) on a cluster against r²SCAN+rVV10": {"on_each_member's_sign": {"agree": 2, "disagree": 0}, "on_each_pair's_order": {"agree": 0, "disagree": 0, "too_close_to_tell": 1}, "mean_difference": 0.015, "mean_absolute_difference_as_percent_of_the_mean_size": 5.5, "mean_absolute_difference_in_changes_between_members_as_percent_of_their_mean_size": null}, "RPBE against r²SCAN+rVV10": {"on_each_member's_sign": {"agree": 0, "disagree": 2}, "on_each_pair's_order": {"agree": 0, "disagree": 0, "too_close_to_tell": 1}, "mean_difference": 0.39, "mean_absolute_difference_as_percent_of_the_mean_size": 141.8, "mean_absolute_difference_in_changes_between_members_as_percent_of_their_mean_size": null}, "ωB97M-V on a cluster against r²SCAN+rVV10": {"on_each_member's_sign": {"agree": 2, "disagree": 0}, "on_each_pair's_order": {"agree": 0, "disagree": 0, "too_close_to_tell": 1}, "mean_difference": 0.02, "mean_absolute_difference_as_percent_of_the_mean_size": 7.3, "mean_absolute_difference_in_changes_between_members_as_percent_of_their_mean_size": null}}}, {"quantity": "the reaction energy, in eV", "methods_and_checks": ["Plane-wave PAW DFT on slabs in VASP 6.6.1, with no zero-point terms. A learned potential proposed the structures, r²SCAN+rVV10 converged them, and any other method is a single point on those. This sort of step hasn't been checked against measurements. Where 17 of our saddles' energies from the gas were set against experiments, mostly for small molecules on silicon and metals, r²SCAN+rVV10 was off by 0.38 eV on average (70% of their mean size), and too low in 16. On the same structures the error was 0.30 eV (55%) in rev-vdW-DF2, 0.28 eV (51%) in RPBE. These checks, and any counts of repeated searches, are from calculations in our DFT code, another code. On our DFT code's structures for 81 cases, VASP's barriers and energies differed from that code's by a mean 0.016 eV in r²SCAN+rVV10 (1.4% of their mean size), by 0.009 eV or less in HSE06-D3(BJ) and RPBE (under 1%), and by 0.031 eV in rev-vdW-DF2 (3%). In the 38 quickest of 64 cases that were repeated whole, r²SCAN+rVV10's values differed by a median 0.013 eV (1%). But three of those searches ended with another path or site, and had values up to fourfold, or 1.5 eV, apart. RPBE has no dispersion term, so can put a state that dispersion binds, as it does a large adsorbed molecule, far too high. The methods' agreement is therefore also counted without it. A value “on a cluster” is a hybrid's on the slab, corrected to the named method on a cluster that is cut from it, and so isn't independent of that hybrid's."], "members": [{"member": "Et", "r²SCAN+rVV10": -3.15, "CCSD(T) on a cluster": -3.76, "HSE06-D3(BJ)": -3.24, "rev-vdW-DF2": -2.97, "RPBE": -2.8, "ωB97M-V on a cluster": -3.72}, {"member": "Me", "r²SCAN+rVV10": -2.8, "CCSD(T) on a cluster": -3.43, "HSE06-D3(BJ)": -2.91, "rev-vdW-DF2": -2.66, "RPBE": -2.48, "ωB97M-V on a cluster": -3.39}], "agreement": {"margin": 0.03, "all methods but CCSD(T) on a cluster and RPBE and ωB97M-V on a cluster": {"on_each_member's_sign": {"agree": 2, "disagree": 0}, "on_each_pair's_order": {"agree": 1, "disagree": 0}}, "all methods": {"on_each_member's_sign": {"agree": 2, "disagree": 0}, "on_each_pair's_order": {"agree": 1, "disagree": 0}}, "HSE06-D3(BJ) against r²SCAN+rVV10": {"on_each_member's_sign": {"agree": 2, "disagree": 0}, "on_each_pair's_order": {"agree": 1, "disagree": 0}, "mean_difference": -0.1, "mean_absolute_difference_as_percent_of_the_mean_size": 3.4, "mean_absolute_difference_in_changes_between_members_as_percent_of_their_mean_size": 5.7}, "rev-vdW-DF2 against r²SCAN+rVV10": {"on_each_member's_sign": {"agree": 2, "disagree": 0}, "on_each_pair's_order": {"agree": 1, "disagree": 0}, "mean_difference": 0.16, "mean_absolute_difference_as_percent_of_the_mean_size": 5.4, "mean_absolute_difference_in_changes_between_members_as_percent_of_their_mean_size": 11.4}, "CCSD(T) on a cluster against r²SCAN+rVV10": {"on_each_member's_sign": {"agree": 2, "disagree": 0}, "on_each_pair's_order": {"agree": 1, "disagree": 0}, "mean_difference": -0.62, "mean_absolute_difference_as_percent_of_the_mean_size": 20.8, "mean_absolute_difference_in_changes_between_members_as_percent_of_their_mean_size": 5.7}, "RPBE against r²SCAN+rVV10": {"on_each_member's_sign": {"agree": 2, "disagree": 0}, "on_each_pair's_order": {"agree": 1, "disagree": 0}, "mean_difference": 0.335, "mean_absolute_difference_as_percent_of_the_mean_size": 11.3, "mean_absolute_difference_in_changes_between_members_as_percent_of_their_mean_size": 8.6}, "ωB97M-V on a cluster against r²SCAN+rVV10": {"on_each_member's_sign": {"agree": 2, "disagree": 0}, "on_each_pair's_order": {"agree": 1, "disagree": 0}, "mean_difference": -0.58, "mean_absolute_difference_as_percent_of_the_mean_size": 19.5, "mean_absolute_difference_in_changes_between_members_as_percent_of_their_mean_size": 5.7}}}]}